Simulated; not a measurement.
{"formula": "Mn2Fe3Ga3", "space_group": "Pmmm", "property": "magnetic ground state among collinear orders", "method": {"name": "r²SCAN", "program": "dft", "known_error": "On metals of V to Ni other than oxides and halides in our tests, it told rightly whether a magnet has a net moment or is an antiferromagnet in 82 of 96, made strong magnets' net moments 14% too large on average, and gave moments to 13 of 22 that have no magnetic order. Its competing phases and elements may have used one too. Put on one zero, their energies agreed within 0.13 meV per atom in nine of ten, but about one magnetic run in fifty ended in another state."}, "notes": ["The moments are spins alone, and a site's is that within a sphere whose radius is about 0.4 of its atom's shortest bond.", "A label such as Fe1 counts that element's sites, in the structure's order.", "Moments that are too large can reverse the polarisation's sign, as they do in iron.", "r²SCAN puts the magnetic metals Cr, Fe and Co too low in energy beside many of their compounds, so one that has been made can seem unstable, most of all where that element is among its competing phases.", "In our tests r²SCAN made most magnetic metals' net moments too large, a few by over half. A weak moment can be several times too large, and even a large one may not be real."], "caution": "Some of these results are doubtful; see the notes after them.", "structure": {"cell": {"a": 3.697, "b": 3.632, "c": 7.712}, "sites": [["Mn", "2q", 0, 0, 0.2509], ["Fe", "1b", 0.5, 0, 0], ["Fe", "1e", 0, 0.5, 0], ["Fe", "1g", 0, 0.5, 0.5], ["Ga", "1d", 0.5, 0, 0.5], ["Ga", "2t", 0.5, 0.5, 0.2375]], "relaxed_in": "r²SCAN", "starting_structure": "a calculated one from the Alexandria database"}, "values": {"magnetic_order": "ferromagnetic", "kind_of_order_is_decided_in_this_method": true, "net_moment_μB_per_formula_unit": 13.49, "magnetisation_T": 1.52, "site_moments_μB": {"Mn": 3.15, "Fe1": 2.7, "Fe2": 2.63, "Fe3": 2.54, "Ga1": -0.1, "Ga2": -0.14}, "spin_polarisation_at_fermi_level_percent": -21, "list_of_orders": [{"order": "parallel spins", "energy_meV_per_magnetic_atom": 0}, {"order": "spins opposed in none of the Fe1–Fe2 pairs at 2.59 Å, half of the Fe3–Mn pairs at 2.64 Å and none of the Fe2–Mn pairs at 2.65 Å", "energy_meV_per_magnetic_atom": 36}, {"order": "spins opposed in half of the Fe1–Fe2 pairs at 2.59 Å, none of the Fe3–Mn pairs at 2.64 Å and none of the Fe2–Mn pairs at 2.65 Å", "energy_meV_per_magnetic_atom": 68}, {"order": "spins opposed in all of the Fe1–Fe2 pairs at 2.59 Å, none of the Fe3–Mn pairs at 2.64 Å and all of the Fe2–Mn pairs at 2.65 Å", "energy_meV_per_magnetic_atom": 141}, {"order": "Fe opposed to Mn (spins opposed in none of the Fe1–Fe2 pairs at 2.59 Å, all of the Fe3–Mn pairs at 2.64 Å and all of the Fe2–Mn pairs at 2.65 Å)", "energy_meV_per_magnetic_atom": 175}]}, "ground_state": {"method": "r²SCAN", "program": "dft", "energy_above_hull_meV_per_atom": 47}, "notes_on_the_results": {"notes": ["By their coarse meshes of k-points, the list's energies can be several meV off.", "The polarisation is averaged over about 0.1 eV, and is negative since it favours the minority spin.", "This is the lowest state found from 26 collinear starts. The list's distances and energies, per Mn or Fe atom, are from rougher runs with fewer k-points, on the structure relaxed from parallel spins. With the two compared states relaxed and with the full k-points, the best other state lies 29 meV per Mn or Fe atom higher. The list leaves out further states, from +68 up."]}}